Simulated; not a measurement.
{"formula": "CdAsBr", "space_group": "P2_1/m", "property": "effective masses", "method": {"name": "r²SCAN+rVV10 without spin–orbit coupling or phonons, as the bare bands' conductivity masses, averaged over each edge's carriers at 300 K", "program": "The DFT code and BoltzTraP2 26.3.1"}, "notes": ["The layers lie in the ab plane.", "A carrier's mass is the harmonic mean over directions.", "The distance to the next band is the least at one k-point, among the states within 0.1 eV of the edge.", "Coordinates of k are in the reciprocal axes of the conventional cell."], "caution": "Some of these results are doubtful; see the notes after them.", "structure": {"cell": {"a": 4.526, "b": 3.807, "c": 10.058, "beta": 96.88}, "sites": [["Cd", "2e", -0.0078, 0.25, 0.2178], ["As", "2e", 0.4745, 0.25, 0.0772], ["Br", "2e", 0.7682, 0.25, 0.6229]], "relaxed_in": "r²SCAN+rVV10", "starting_structure": "a calculated one from the Alexandria database"}, "values": {"electron_mass_mₑ": 0.26, "electron_masses_by_direction_mₑ": {"along b": 0.13, "at 3° from the normal to the ab plane": 0.39, "at 3° from a": 1.1}, "electron_mass_within_layers_mₑ": 0.23, "electron_density_of_states_mass_mₑ": 0.41, "effective_density_of_conduction_states_at_300_K_per_cm3": 6.6e+18, "conduction_bottom_at": "zone-boundary point k = (0, 0, 0.5)", "distance_to_the_next_conduction_band_eV": 0.92, "hole_mass_mₑ": 0.94, "hole_masses_by_direction_mₑ": {"at 4° from a": 0.36, "at 4° from the normal to the ab plane": 4.5, "along b": 4.7}, "hole_mass_within_layers_mₑ": 0.68, "hole_density_of_states_mass_mₑ": 2.1, "effective_density_of_valence_states_at_300_K_per_cm3": 7.7e+19, "valence_top_at": "Γ", "distance_to_the_next_valence_band_eV": 1.16}, "ground_state": {"method": "r²SCAN+rVV10", "program": "dft", "energy_above_hull_meV_per_atom": 85, "magnetic_order": "none"}, "notes_on_the_results": {"notes": ["The gap of these bands, 0.43 eV, is well under HSE06's with spin–orbit coupling, 0.87, so a light band's mass is probably too light.", "The remaining notes are on the crystal's structure and ground state.", "The crystal's relaxation moved far from the starting structure.", "In r²SCAN+rVV10, a gap as narrow as this crystal's is often half the real one, or less."], "on_the_method": {"known_error": "These bands' gap is far from HSE06's, which our tests don't cover, and a light band's mass can then be off by a factor of two or more."}}, "run_times": {"this_property": ["r²SCAN+rVV10 single point with band energies (6 atoms, 144 k-points, bands at 88 k-points): 35 s on 4 vCPUs (Intel Xeon).", "r²SCAN+rVV10 single point with band energies, 4 runs (6 atoms, 144 k-points): from 12 s (bands at 255 k-points) to 18 s (bands at 320 k-points) on 16 vCPUs (Intel Xeon), summing to 56 s.", "BoltzTraP2, band interpolation and Boltzmann transport (6 atoms, 2 bands, 589 irreducible k-points): 7 s on 4 vCPUs (AMD EPYC).", "Together these used 18 vCPU-minutes."]}}